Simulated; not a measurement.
{"formula": "Zr2CuZn3", "space_group": "P6_3/mmc", "property": "magnetic ground state among collinear orders", "method": {"name": "r²SCAN", "program": "dft", "known_error": "On metals with no moment on V to Ni or in an f shell in our tests, it told rightly whether a magnet has a net moment or is an antiferromagnet in 4 of 7, gave moments to 7 of 18 that have no magnetic order, and made weak magnets' moments several times too large. Its competing phases and elements may have used any of our builds. Put on one zero, their energies agreed within 0.13 meV per atom in nine of ten, but about one magnetic run in fifty ended in another state."}, "notes": ["The moments are spins alone, and a site's is that within a sphere whose radius is about 0.4 of its atom's shortest bond.", "The polarisation is averaged over about 0.1 eV.", "r²SCAN can give a metal moments that are too large, or that the real one lacks, and can choose the wrong order."], "caution": "Some of these results are doubtful; see the notes after them.", "structure": {"cell": {"a": 5.19, "c": 8.33}, "sites": [["Zr", "4f", "1/3", "2/3", 0.063], ["Cu", "2a", 0, 0, 0], ["Zn", "6h", 0.8327, 0.6654, 0.25]], "relaxed_in": "r²SCAN", "starting_structure": "a calculated one from the Alexandria database"}, "values": {"magnetic_order": "ferromagnetic", "kind_of_order_is_decided_in_this_method": true, "net_moment_μB_per_formula_unit": 2.46, "magnetisation_T": 0.3, "site_moments_μB": {"Zr": 0.75, "Cu": 0.07}, "spin_polarisation_at_fermi_level_percent": 1, "list_of_orders": [{"order": "parallel spins", "energy_meV_per_magnetic_atom": 0}, {"order": "spins opposed in none of the Zr–Zr pairs at 3.12 Å, 1/3 at 3.17 Å and 2/3 at 6.08 Å (0.6 μB on Zr)", "energy_meV_per_magnetic_atom": 55}, {"order": "spins opposed in none of the Zr–Zr pairs at 3.12 Å, 1/3 at 3.17 Å and all at 6.08 Å (0.6 μB on Zr)", "energy_meV_per_magnetic_atom": 61}, {"order": "spins opposed in all of the Zr–Zr pairs at 3.12 Å, none at 3.17 Å and none at 6.08 Å (0.5 μB on Zr)", "energy_meV_per_magnetic_atom": 68}]}, "ground_state": {"method": "r²SCAN", "program": "dft", "energy_above_hull_meV_per_atom": 21}, "notes_on_the_results": {"notes": ["By their coarse meshes of k-points, the list's energies can be several meV off.", "This is the lowest state found from 11 collinear starts. The list's distances and energies, per Zr, are from rougher runs with fewer k-points, on the structure relaxed from parallel spins. With the two compared states relaxed and with the full k-points, the best other state (spins opposed in none of the pairs at 3.12 Å, 1/3 at 3.17 Å and all at 6.08 Å) lies 57 meV per Zr higher. The list leaves out further states, from +91 up."]}}